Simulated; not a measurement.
{"formula": "MnF2", "space_group": "P4_2/mnm", "property": "the optical frequencies, with the atoms that move in each", "method": {"name": "lattice dynamics at Γ, starting from the crystal as relaxed in BLYP", "program": "our DFT code", "run_in": "BLYP", "as_run": ["Our DFT code calculated the vibrations at Γ by perturbation theory in BLYP, for the relaxed crystal, in its magnetic order."], "in_general": "The harmonic frequencies at the zone centre of the primitive cell are calculated in the ground state's own method and magnetic order, for a metal or an insulator. They leave out the longitudinal shift, anharmonicity and the rest of the zone, so they can't show that a crystal is stable. Against 15 or more crystals' measurements, r²SCAN's and HSE06's highest frequency was typically 2 or 3% off, more if soft. Our DFT code gives the force constants, or VASP the forces on displaced atoms, from which our own scripts take them. The scripts impose the crystal's symmetry and the acoustic sum rule, and find the modes."}, "notes": ["Our DFT code calculated the vibrations at Γ by perturbation theory in BLYP, for the relaxed crystal, in its magnetic order."], "values": {"lowest_optical_vibration_at_Γ_in_cm⁻¹": 76, "highest_vibration_at_Γ_without_the_longitudinal_shift_in_cm⁻¹": 427}, "structure": {"cell": {"a": 4.979, "c": 3.339}, "sites": [["Mn", "2a", 0, 0, 0], ["F", "4f", 0.3032, 0.3032, 0]], "relaxed_in": "BLYP", "starting_structure": "a measured one from the Crystallography Open Database"}, "notes_on_the_results": {"notes": ["Optical vibrations at Γ in cm⁻¹, each with the element that has the largest share of its kinetic energy: 76 (100% F), 114 (83% Mn), 157 (×2, 72% F), 196 (×2, 100% F), 220 (100% F), 231 (59% F), 236 (×2, 98% Mn), 274 (83% F), 279 (100% F), 311 (×2, 85% F), 427 (100% F). In a polar crystal these are the transverse frequencies.", "Each element's frequency in cm⁻¹, if one of its atoms moved in every primitive cell, all in step, with the other atoms held, as a root mean square over sites and directions: Mn 182 and F 240. That leaves out the forces between an atom and its own copies, the nearest 3.3 Å away, so an atom that moved alone could be far faster. The root mean square of all the frequencies at Γ, with the three acoustic ones as zero, is 222 cm⁻¹."]}, "run_times": {"this_calculation": ["Our DFT code, BLYP DFPT Γ-point phonons with their ground state (6 atoms, 180 k-points, spin-polarised): 28 s on 16 vCPUs (Intel Xeon)."]}}